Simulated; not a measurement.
{"formula": "GeO2N", "space_group": "Pm", "property": "Bader charges", "method": {"name": "r²SCAN+rVV10, with Bader's analysis of the density", "program": "our DFT code", "known_error": "In our tests on over 100 crystals, our DFT code's and VASP's mean charges of an element differed by 0.01 e in the median, and by about 0.3 e at most, in perchlorates, where our DFT code's match a calculation with all the electrons."}, "notes": ["Sites are numbered by element in the order of the structure's list, and are given only where an element's atoms differ by 0.05 e or more.", "A Bader charge is not an oxidation state: in a salt it's usually smaller, and in an alloy it also counts how the atoms share the space.", "Our own script averages the atoms' charges, and gives any maximum of the density on a bond between two like atoms of a non-metal or metalloid to those atoms.", "The remaining notes are on the crystal's structure and ground state.", "The gap in r²SCAN+rVV10 is typically 20 to 30% too narrow, by our tests."], "values": {"mean_charges_e": {"Ge": 2.51, "O": -1.25, "N": 0.0}, "charges_of_unlike_sites_e": {"O1": -1.28, "O2": -1.28, "O3": -1.22, "O4": -1.23}, "mean_basin_volumes_Å3": {"Ge": 7.7, "O": 16.2, "N": 16.3}}, "structure": {"cell": {"a": 4.896, "b": 2.972, "c": 8.047, "beta": 104.69}, "sites": [["Ge", "1a", 0, 0, 0], ["Ge", "1a", 0.3954, 0, 0.748], ["O", "1a", 0.0652, 0, 0.7953], ["O", "1a", 0.6303, 0, 0.9533], ["O", "1b", 0.1224, 0.5, 0.1113], ["O", "1b", 0.4326, 0.5, 0.6385], ["N", "1a", 0.6485, 0, 0.3488], ["N", "1a", 0.8746, 0, 0.4114]], "relaxed_in": "r²SCAN+rVV10", "starting_structure": "a calculated one from the Alexandria database"}, "ground_state": {"method": "r²SCAN+rVV10", "program": "our DFT code", "energy_above_hull_meV_per_atom": 147, "magnetic_order": "none"}, "run_times": {"this_property": ["Our DFT code, r²SCAN+rVV10 single point with Bader charges (8 atoms, 336 k-points): 25 s on 4 vCPUs (AMD EPYC)."]}}